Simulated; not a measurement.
{"defect": "Cl in place of O", "place": "8.5 Å from the electrode's outer plane at interface 1, in the amorphous HfO₂", "stack": "amorphous HfO₂ between TiN(001) electrodes", "series": ["Cl in place of O, in a stack of amorphous HfO₂ between TiN(001) electrodes, by its depth", "Impurities in place of O in the middle of the oxide, in a stack of amorphous HfO₂ between TiN(001) electrodes, by the element", "Cl in place of O in the middle of the oxide, for amorphous HfO₂ between electrodes, by the electrode"], "model": "The clean cell has 289 atoms and an area of 116 Å², with sides of 10.8 and 10.8 Å. It repeats the electrode and the oxide with no vacuum, so it's a shorted capacitor with two interfaces, whose outer planes of metal are 18.8 Å apart. The electrode is 5 atomic planes of rock-salt TiN(001). It has r²SCAN's lattice. The oxide has its exact formula, with no further oxygen for the electrode. So thin a glass lies partly in layers along the electrodes. The learned potential PET-MAD melted the oxide and cooled it over 19 ps to its bulk's density, with springs that kept the electrode whole and the layers from mixing. r²SCAN took the lowest of 3 such stacks, tried 14 local disturbances on it (none of the last round lowered it by over 0.06 eV), and relaxed its atoms and period. It is one model, and a real interface has many structures. A barrier comes from a straight line through the oxide's inner potentials, extended towards the metal, though in a glass they can bend. ", "method": "Plane-wave PAW DFT, with waves that fade out about a cutoff of 510 eV and end at 561, a shifted 2×2×1 k-mesh and 0.2 eV of Gaussian smearing, extrapolated to none. The meta-GGA r²SCAN and the screened hybrid HSE06 each relaxed all the atoms, and the meta-GGA LAK is a single point on r²SCAN's structures. Each functional's last run had a search for lower electronic states, and a free spin unless a note says otherwise. A hybrid gives the oxide the widest gap of these, and is the least suited to the metal. The learned potential PET-MAD relaxed 11 starts at this site. r²SCAN relaxed 3 of the resulting forms, and then the lowest with its ions moved as for a higher and a lower charge. HSE06 began from r²SCAN's lowest, from any near rival of another charge, and with those moves if a level lay near the Fermi level. Before r²SCAN's lowest form was chosen, another learned potential relaxed 64 distortions of the best so far, which gave no new form to try. The lattice is the clean stack's. Every formation energy includes r²SCAN's step to a 4×4×1 mesh, which is +0.03 eV. The oxide's band edges are its bulk's in the same functional, lined up by the potential at its inner atoms. A glass's lie in the tails of its bands. The cell is neutral, so any charge on the defect comes from the electrodes, whose Fermi level sets it. Every value is for this cell's 8.6 × 10¹³ defects per cm², with no correction to a lone defect. Inside the oxide that density favours smaller charges, lowers a positive defect's levels and raises a negative one's. No value has vibrations or temperature.", "known_errors": "Against 10 measured barriers for electrons, in stacks with stoichiometric interfaces, HSE06 was 1.34 eV off on average (42% of their size), mostly too low. That failed our check, as it did no better between like cases than predicting no change. Against 8 measured barriers for electrons, in stacks with oxidised interfaces, HSE06 was 0.80 eV off on average (25% of their size), mostly too low. That failed our check, as it did no better between like cases than predicting no change. A defect's shift of the barrier had the measured sign in 9 of 9 cases in HSE06, as a median over sites, though 7 of those medians were under 0.1 eV. No formation energy or size of a shift was checked. Where this model's barriers differ from a real gate's, a defect inside the oxide can take another charge there, and its energy differs by about its charge times that. In r²SCAN, doubling the cell's area (at one k-point) lowered the formation energies of charged defects inside the oxide by 0.07 to 0.21 eV in HfO₂ (four cases, averaging 3.5% of their mean size) and by 0.4 to 0.5 eV in SiO₂ (three, 23%). It moved two in amorphous Al₂O₃ by −0.1 and +0.7 eV, the second of which had rebuilt the small cell's glass, and two at an interface by up to 0.06 eV. A harder search, from other random starts, agreed within 0.02 eV in 22 of 23 sampled cases, and lowered one O vacancy in a glass by 1.4 eV (23%). Both used only PET-MAD. Further starts from another learned potential lowered 5 of 50 cases by over 0.1 eV, by a median of 0.4 eV (19%) and up to 4.8, and the method says whether this case had those. No search annealed, so a lower form can still be missed, above all in a glass.", "notes": ["In r²SCAN the bonding also changed over 5 Å from the defect (Hf213–O267 and Ti125–O144), which is particular to this model, and the bands' shifts include that dipole."], "conventions": "A formation energy exchanges atoms with Cl₂ molecules and O₂ molecules. Edges and peaks count from the Fermi level, and the near atoms' places from the defect, with z rising through the oxide from interface 1 to 2. The barrier runs from the Fermi level to the oxide's conduction edge, and HSE06's is for its own relaxed stack. The bands' shift fades towards a far electrode because the two are shorted. A peak is one in the density of Kohn–Sham states on the oxide's atoms near the defect, between −5 and +2.8 eV, and isn't a charge transition level. An orbital of both spins that lay wholly on those atoms would count as two states. The defect's charge state counts from the clean site, and is inferred from the count of electrons, the spin and the electrode's gain of Bader electrons, where those agree. Other charge states are given if they were found within 0.7 eV in r²SCAN, or 0.35 in HSE06. The electrode's gain is a tenth to four fifths of the charge, since the oxide's polarisation offsets part of it, and its outer layer can take part.", "the_site_in_the_clean_stack_in_r²SCAN": [{"atom": "O250", "bonds_angstrom": ["Hf 2.02", "Hf 2.15", "Hf 2.19"], "bader_charge": -1.35}], "formation_energy_eV": {"HSE06": 4.82, "LAK": 5.25, "r²SCAN": 4.77}, "inferred_charge_state": {"HSE06": "+1", "LAK": "+1", "r²SCAN": "+1"}, "electron_barrier_of_the_clean_interface_eV": {"HSE06": 1.36, "LAK": 1.04, "r²SCAN": 1.04}, "agreement_of_the_functionals": {"formation_energy": "the same sign in all, with a spread of 0.48 eV, or 10% of its mean size"}, "relaxed_structure": {"HSE06": {"bonds_angstrom": {"Cl290": {"Hf260": 2.56, "Hf199": 2.81, "Hf252": 2.94}}, "new_bonds_between_host_atoms_angstrom": {"O131–Hf252": 2.26, "O144–Hf224": 2.34, "Hf195–O197": 2.19, "O223–Hf252": 2.1}, "broken_bonds_angstrom": {"Hf168–O197": 3.44, "O201–Hf252": 3.07}, "largest_move_of_a_host_atom_angstrom": {"within 5 Å": 1.54, "beyond": 0.37}, "near_atoms_angstrom": {"Cl290": [0.0, 0.0, 0.0], "Hf260": [-0.48, -1.06, 2.28], "O280": [-2.25, -0.18, 1.44], "O241": [1.92, 1.55, 1.14], "O201": [-0.73, 1.16, -2.35], "O135": [1.31, -1.96, 1.53], "Hf199": [0.47, -2.73, -0.46], "O208": [1.23, -1.71, -2.03], "Hf252": [1.43, 2.49, -0.62], "O149": [-1.17, -2.56, 0.88], "O214": [-1.47, -1.97, -1.68], "Hf138": [-2.78, -1.31, -0.21], "O240": [1.94, 1.22, -2.07], "Hf275": [-0.42, -0.75, -3.05], "O197": [-0.33, 3.18, 0.39], "O282": [3.13, -0.99, -0.13], "Hf231": [2.82, -0.2, 1.79]}}, "r²SCAN": {"bonds_angstrom": {"Cl290": {"Hf260": 2.54, "Hf199": 2.91, "Hf252": 2.93, "Hf138": 3.04}}, "new_bonds_between_host_atoms_angstrom": {"O131–Hf252": 2.25, "O144–Hf224": 2.25, "Hf185–O280": 2.67, "Hf195–O197": 2.18, "Hf213–O267": 2.59, "O223–Hf252": 2.11}, "broken_bonds_angstrom": {"Ti125–O144": 2.71, "Hf168–O197": 3.44, "Hf199–O282": 3.24, "O201–Hf252": 3.07}, "largest_move_of_a_host_atom_angstrom": {"within 5 Å": 1.53, "beyond": 0.44}}}, "other_minima_without_the_electronic_search": {"r²SCAN": [{"eV_higher": 0.06, "bonded_to": "five Hf"}]}, "electrons": {"HSE06": {"oxide_edges_nearest_the_defect_in_the_clean_stack_eV": {"valence": -4.31}, "those_edges_as_the_layer_of_defects_shifts_them_eV": {"valence": -4.53, "conduction": 1.02}, "peaks_that_it_adds_in_that_gap": [{"eV": 0.83, "state": "empty", "states_on_the_near_atoms": 0.4, "mostly_on": ["Hf260", "Cl290"]}], "bader_electrons_gained_by_the_electrode": 0.48, "bader_charges": {"Cl290": -0.72, "Hf260": 2.7, "Hf199": 2.76, "Hf252": 2.73}, "their_changes_from_the_clean_stack": {"Hf260": -0.04, "Hf199": -0.02, "Hf252": -0.04}, "spin_on_the_near_atoms_muB": 0.0, "shift_of_the_oxide's_bands_eV_by_distance_from_that_interface": {"4 Å": -0.1, "7 Å": -0.16, "10 Å": -0.24, "12 Å": -0.33, "15 Å": -0.2}}, "LAK": {"oxide_edges_nearest_the_defect_in_the_clean_stack_eV": {"valence": -3.68, "conduction": 0.9}, "those_edges_as_the_layer_of_defects_shifts_them_eV": {"valence": -3.89, "conduction": 0.69}, "peaks_that_it_adds_in_that_gap": "none found", "bader_electrons_gained_by_the_electrode": 0.47, "bader_charges": {"Cl290": -0.74, "Hf260": 2.71, "Hf199": 2.76, "Hf252": 2.73, "Hf138": 2.75}, "their_changes_from_the_clean_stack": {"Hf260": -0.03, "Hf199": -0.02, "Hf252": -0.04, "Hf138": 0.0}, "spin_on_the_near_atoms_muB": 0.0, "shift_of_the_oxide's_bands_eV_by_distance_from_that_interface": {"4 Å": -0.07, "7 Å": -0.13, "10 Å": -0.22, "12 Å": -0.33, "15 Å": -0.19}}, "r²SCAN": {"oxide_edges_nearest_the_defect_in_the_clean_stack_eV": {"valence": -3.53}, "those_edges_as_the_layer_of_defects_shifts_them_eV": {"valence": -3.73, "conduction": 0.71}, "peaks_that_it_adds_in_that_gap": [{"eV": 0.49, "state": "empty", "states_on_the_near_atoms": 0.4, "mostly_on": ["Hf260", "Cl290", "Hf252"]}], "bader_electrons_gained_by_the_electrode": 0.46, "bader_charges": {"Cl290": -0.72, "Hf260": 2.65, "Hf199": 2.71, "Hf252": 2.68, "Hf138": 2.7}, "their_changes_from_the_clean_stack": {"Hf260": -0.04, "Hf199": -0.02, "Hf252": -0.04, "Hf138": 0.0}, "spin_on_the_near_atoms_muB": 0.0, "shift_of_the_oxide's_bands_eV_by_distance_from_that_interface": {"4 Å": -0.07, "7 Å": -0.13, "10 Å": -0.21, "12 Å": -0.32, "15 Å": -0.18}}}, "run_times": ["search of the defect's forms with the learned potential PET-MAD (289 atoms): 373 s on 16 vCPUs (AMD EPYC).", "relaxation with r²SCAN, 2 runs (289 atoms): 139 to 982 s each on 16 vCPUs (AMD EPYC, Intel Xeon 6975P-C).", "single point with r²SCAN, 4 runs (289 atoms): 343 to 975 s each on 32 vCPUs (AMD EPYC, AMD EPYC 9755).", "relaxation with r²SCAN, 5 runs (289 atoms): 606 to 1,985 s each on 32 vCPUs (AMD EPYC, AMD EPYC 9755, Intel Xeon).", "relaxations with a learned potential, and not DFT (289 atoms): 9 s on one shared H100.", "single point with HSE06 (289 atoms): 304 s on one H200.", "relaxation with HSE06 (289 atoms): 69 s on one H200.", "single point with HSE06, 2 runs (289 atoms): 296 to 341 s each on one H100.", "relaxation with HSE06 (289 atoms): 1,813 s on 60 vCPUs (AMD EPYC).", "run in the DFT code that needed a larger machine (289 atoms): 3,442 s on 60 vCPUs (AMD EPYC).", "relaxation with HSE06, 2 runs (289 atoms): 59 to 95 s each on one H100.", "single point with LAK, 2 runs (289 atoms): 721 to 1,718 s each on 32 vCPUs (AMD EPYC, Intel Xeon)."]}